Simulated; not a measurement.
{"formula": "Zn2TeSe", "space_group": "Cm", "property": "quasiparticle band gap", "method": {"name": "G₀W₀ from r²SCAN, without phonons or spin–orbit coupling, but for the values that name the coupling", "program": "dft", "known_error": "In our tests on 16 semiconductors with heavy atoms, none an oxide, G₀W₀ from r²SCAN missed the measured band gap by 0.2 eV on average without spin–orbit coupling, and by 0.13 with it."}, "notes": ["For the gap with spin–orbit coupling, each band edge is moved as the coupling moves it in r²SCAN.", "The DFT code gives the quasiparticle levels, and our own scripts extrapolate them in plane waves and k-points and interpolate them onto a denser mesh of k-points."], "structure": {"cell": {"a": 13.736, "b": 4.154, "c": 7.17, "beta": 100.22}, "sites": [["Zn", "2a", 0, 0, 0], ["Zn", "2a", 0.2363, 0, 0.7482], ["Zn", "2a", 0.4827, 0, 0.4668], ["Zn", "2a", 0.7463, 0, 0.2215], ["Te", "2a", 0.4301, 0, 0.8009], ["Te", "2a", 0.6761, 0, 0.54], ["Se", "2a", 0.1819, 0, 0.0543], ["Se", "2a", 0.9276, 0, 0.2906]], "relaxed_in": "r²SCAN+rVV10", "starting_structure": "a calculated one from the Alexandria database"}, "values": {"band_gap_eV": 2.36, "gap_type": "direct", "valence_top_at": "Γ", "conduction_bottom_at": "Γ", "least_direct_gap_eV": 2.36, "numerical_error_eV": 0.06, "quasiparticle_weight_at_valence_top": 0.79, "quasiparticle_weight_at_conduction_bottom": 0.81, "gap_between_the_same_states_in_r²SCAN_eV": 1.63, "gap_between_the_same_states_with_bare_exchange_eV": 7.7, "band_gap_with_spin_orbit_eV": 2.19, "least_direct_gap_with_spin_orbit_eV": 2.19}, "measured": ["Measured on ZnSe0.5Te0.5 (alloy, F-43m): band gap 2.12 eV.", "Measured on ZnSe0.5Te0.5 (alloy, F-43m): band gap 2.3 eV."], "ground_state": {"method": "r²SCAN+rVV10", "program": "dft", "energy_above_hull_meV_per_atom": 18, "band_gap_eV": 1.59, "band_gap_with_spin_orbit_eV": 1.42, "magnetic_order": "none"}, "notes_on_the_results": {"notes": ["G₀W₀ starts from r²SCAN without rVV10, whose gap on this structure is 1.63 eV.", "On 72 k-points, with the screening and the empty bands cut off at 100 eV, G₀W₀'s gap is an unconverged 2.39 eV. Extrapolating the mesh, from 30 and 72 points, changes that by +0.01 eV. Extrapolating the basis, by runs with harder PAW files and cutoffs of up to 260 eV on a coarser mesh, and by a remainder that is fitted to higher cutoffs in small cells, changes it by −0.05 eV. The numerical error is about ±0.06 eV, mostly from the basis."]}, "run_times": {"this_property": ["G₀W₀@r²SCAN quasiparticle energies with their ground state, 4 runs (8 atoms): from 17 s (6 k-points, 513 bands, 100 eV screening cutoff) to 85 s (6 k-points, 1,041 bands, 165 eV screening cutoff) on 4 vCPUs (AMD EPYC), summing to 2.7 min.", "G₀W₀@r²SCAN quasiparticle energies with their ground state, 3 runs (8 atoms): from 24 s (30 k-points, 513 bands, 100 eV screening cutoff) to 95 s (6 k-points, 1,988 bands, 260 eV screening cutoff) on 16 vCPUs (AMD EPYC), summing to 3.1 min.", "r²SCAN+rVV10 single point with band energies (8 atoms, 60 k-points, bands at 26 k-points): 12 s on 4 vCPUs (AMD EPYC).", "r²SCAN single point, 2 runs (8 atoms): 9 s (60 k-points) and 20 s (192 k-points) on 4 vCPUs (AMD EPYC).", "r²SCAN single point with band energies, 3 runs (8 atoms, 60 k-points): from 11 s (bands at 15 k-points) to 27 s (bands at 108 k-points) on 4 vCPUs (AMD EPYC), summing to 49 s.", "r²SCAN+SOC single point with band energies (8 atoms, 60 k-points, with a search for the band edges over many further k-points): 18 s on 16 vCPUs (AMD EPYC).", "Together these used 72 vCPU-minutes."]}}